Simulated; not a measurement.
{"series": "Ions by the loss of Cl from MCl4(NH3), in the gas", "what_changes": "the central atom, M", "about": "These values are gathered from the members' own records, and the series may have further members that aren't given here. A pair of members is compared in the methods that have both. The methods disagree on it if two put it in opposite orders, each by more than any stated margin, and it's otherwise too close to tell if one is within that margin. Signs are counted likewise. A percentage is null where the mean size is within the margin. Agreement between methods doesn't show that they're right.", "quantities": [{"quantity": "the threshold at 0 K of dissociative attachment, with the electron on what is lost, in eV"}, {"quantity": "the threshold at 0 K of dissociative ionisation, in eV", "methods_and_checks": ["A threshold is the least energy that an electron has to bring for the parts at rest, with no barrier or resonance calculated, and a negative one means that the step gives out energy. Single points in PySCF, in a triple-zeta basis with diffuse functions (quadruple zeta for CCSD(T)), on ωB97X-D3(BJ) structures, with a shared spin–orbit shift and, unless the value is vertical, zero-point energy. A member may never have been made. Each ion has the lowest form that any start reached. Other isomers weren't searched for, and may lie lower. The check that follows covers only the members that are marked as within it. On 16 measured thresholds of dissociative ionisation (of halomethanes, three hydrides and three carbonyls), ωB97M-V is off by a mean of 0.25 eV (2.1%), which passes the limit of 3% that was set beforehand, as do its trends."], "members": [{"member": "e⁻ + TiCl4(NH3) → TiCl3(NH3)⁺ + Cl + 2 e⁻", "ωB97M-V": 10.59, "PBE0-D3(BJ)": 10.57, "r²SCAN-D4": 10.64, "B2GP-PLYP-D3(BJ)": 10.56, "CCSD(T)": 10.58}, {"member": "e⁻ + ZrCl4(NH3) → ZrCl3(NH3)⁺ + Cl + 2 e⁻", "ωB97M-V": 11.0, "PBE0-D3(BJ)": 10.92, "r²SCAN-D4": 10.98, "B2GP-PLYP-D3(BJ)": 10.99, "CCSD(T)": 11.0}, {"member": "e⁻ + HfCl4(NH3) → HfCl3(NH3)⁺ + Cl + 2 e⁻", "ωB97M-V": 11.04, "PBE0-D3(BJ)": 10.95, "r²SCAN-D4": 11.02, "B2GP-PLYP-D3(BJ)": 11.03, "CCSD(T)": 11.04}, {"member": "e⁻ + GeCl4(NH3) → GeCl3(NH3)⁺ + Cl + 2 e⁻", "ωB97M-V": 9.84, "PBE0-D3(BJ)": 9.82, "r²SCAN-D4": 9.88, "B2GP-PLYP-D3(BJ)": 9.77, "CCSD(T)": 9.8}, {"member": "e⁻ + SnCl4(NH3) → SnCl3(NH3)⁺ + Cl + 2 e⁻", "ωB97M-V": 10.42, "PBE0-D3(BJ)": 10.37, "r²SCAN-D4": 10.47, "B2GP-PLYP-D3(BJ)": 10.36, "CCSD(T)": 10.39}], "agreement": {"margin": 0.05, "all methods": {"on_each_member's_sign": {"agree": 5, "disagree": 0}, "on_each_pair's_order": {"agree": 9, "disagree": 0, "too_close_to_tell": 1}}, "PBE0-D3(BJ) against ωB97M-V": {"on_each_member's_sign": {"agree": 5, "disagree": 0}, "on_each_pair's_order": {"agree": 9, "disagree": 0, "too_close_to_tell": 1}, "mean_difference": -0.052, "mean_absolute_difference_as_percent_of_the_mean_size": 0.5, "mean_absolute_difference_in_changes_between_members_as_percent_of_their_mean_size": 6.7}, "r²SCAN-D4 against ωB97M-V": {"on_each_member's_sign": {"agree": 5, "disagree": 0}, "on_each_pair's_order": {"agree": 9, "disagree": 0, "too_close_to_tell": 1}, "mean_difference": 0.02, "mean_absolute_difference_as_percent_of_the_mean_size": 0.3, "mean_absolute_difference_in_changes_between_members_as_percent_of_their_mean_size": 7.0}, "B2GP-PLYP-D3(BJ) against ωB97M-V": {"on_each_member's_sign": {"agree": 5, "disagree": 0}, "on_each_pair's_order": {"agree": 9, "disagree": 0, "too_close_to_tell": 1}, "mean_difference": -0.036, "mean_absolute_difference_as_percent_of_the_mean_size": 0.3, "mean_absolute_difference_in_changes_between_members_as_percent_of_their_mean_size": 5.7}, "CCSD(T) against ωB97M-V": {"on_each_member's_sign": {"agree": 5, "disagree": 0}, "on_each_pair's_order": {"agree": 9, "disagree": 0, "too_close_to_tell": 1}, "mean_difference": -0.016, "mean_absolute_difference_as_percent_of_the_mean_size": 0.2, "mean_absolute_difference_in_changes_between_members_as_percent_of_their_mean_size": 3.7}}}, {"quantity": "the threshold at 0 K of dissociative attachment, with the electron on what remains, in eV"}]}